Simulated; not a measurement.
{"formula": "RbCaCoH6", "space_group": "F-43m", "property": "effective masses", "method": {"name": "r²SCAN without spin–orbit coupling or phonons, as the bare bands' conductivity masses, averaged over each edge's carriers at 300 K", "program": "The DFT code and BoltzTraP2 26.3.1"}, "notes": ["The distance to the next band is the least at one k-point, among the states within 0.1 eV of the edge.", "Spin–orbit coupling splits a degenerate valence top, and in our tests on nine cubic crystals made the holes' density-of-states mass 1.8 times lighter.", "Values are capped at 50 mₑ. A heavier mass is only rough, and the interpolation's noise can make it far too light.", "The remaining notes are on the crystal's structure and ground state.", "The gap in r²SCAN is typically 20 to 30% too narrow, by our tests."], "caution": "Some of these results are doubtful; see the notes after them.", "structure": {"cell": {"a": 7.528}, "sites": [["Rb", "4a", 0, 0, 0], ["Ca", "4b", 0.5, 0.5, 0.5], ["Co", "4c", 0.25, 0.25, 0.25], ["H", "24g", 0.0446, 0.25, 0.25]], "relaxed_in": "r²SCAN", "starting_structure": "a calculated one, made by putting other elements into a structure from the Materials Project or the Crystallography Open Database and relaxing it with the learned potential PET-OMat"}, "values": {"electron_mass_mₑ": 0.98, "electron_density_of_states_mass_mₑ": 2.0, "effective_density_of_conduction_states_at_300_K_per_cm3": 7.3e+19, "conduction_bottom_at": "X", "distance_to_the_next_conduction_band_eV": 1.78, "hole_mass_mₑ": "over 50", "hole_density_of_states_mass_mₑ": "over 50", "valence_top_at": "Γ", "distance_to_the_next_valence_band_eV": 0.0}, "ground_state": {"method": "r²SCAN", "program": "dft", "energy_above_hull_meV_per_atom": 51, "magnetic_order": "none"}, "notes_on_the_results": {"notes": ["The valence band comes within 0.02 eV of its top at X too.", "Holes, whose edge lies at Γ: 310 mₑ in all directions. Their band comes within 0.02 eV of that edge at X, where the gap counts as direct. Their density-of-states mass, with all bands and valleys, is 110 mₑ. Three bands meet at the edge, to within 5 meV.", "The gap of these bands, 2.38 eV, is well under HSE06's with spin–orbit coupling, 4.22, but HSE06 can overstate the gaps of such compounds, so either may be the nearer."], "on_the_method": {"known_error": "We have no test on bands as narrow as its holes', whose masses depend strongly on the functional, and whose real carriers often hop as small polarons."}}, "run_times": {"this_property": ["r²SCAN single point with band energies, 3 runs (9 atoms, 5×5×5 k-mesh): from 8 s (bands at 29 k-points) to 13 s (bands at 84 k-points) on 4 vCPUs (Intel Xeon), summing to 33 s.", "r²SCAN single point with band energies, 2 runs (9 atoms, 5×5×5 k-mesh, bands at 320 k-points): 9 to 29 s each on 16 vCPUs.", "BoltzTraP2, band interpolation and Boltzmann transport (9 atoms, 4 bands, 146 irreducible k-points): 5 s on 4 vCPUs (AMD EPYC).", "Together these used 13 vCPU-minutes."]}}